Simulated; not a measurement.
{"fragment": "Ru", "formula": "Ru", "covered_by": "Al*, 8 in the cell, or 7.4 a nm²", "face": "RuAl(100)", "about": "Part of a network of reactions for the thermal atomic layer deposition of RuAl on itself. The slab was cut from the crystal at rev-vdW-DF2's lattice (a = 2.993 Å), and is 8.8 Å thick, with its lowest 57% of atoms held and Al outermost. In rev-vdW-DF2 it had the lowest surface energy of 8 endings of 5 low-index faces that aren't polar, each in its smallest cell, at chemical potentials midway between those of the film's equilibria with its two neighbouring solids. In rev-vdW-DF2's tests of this slab with Cl, CO and an adatom, a finer k-mesh than the energies' moved an energy of adsorption by up to 0.02 eV (0.9%), a wider cell (where the site was the same) by 0.02 eV (0.9%), and more held layers by 0.02 eV (1.2%), where the percentages are of those energies' mean size.", "method": "Plane-wave PAW DFT in our DFT code. rev-vdW-DF2 made the structures and vibrations, from starts that learned potentials proposed, and r²SCAN+rVV10, optB88-vdW and RPBE are single points on those structures. optB88-vdW is close kin to rev-vdW-DF2, so their agreement shows little. RPBE has no dispersion, so it binds large fragments too weakly, to the slab and to each other. A star marks what is adsorbed. Energies are electronic, with no zero-point energy unless they say so. PET-MAD ran with D3 dispersion. The slab is Al48Ru36, with its lowest 48 atoms held, in a cell of 1.07 nm² by 25 Å, with a dipole correction. Its k-mesh is 2×2 shifted for structures and 3×3 for energies, which are extrapolated from a Gaussian smearing of 0.2 eV. Each energy had a search for lower electronic states. rev-vdW-DF2's also tested for a magnet, and the other methods have spin only where it found one. In a bond or a structure the slab's atoms are marked (s) and the layer's (l), and z is from the slab's highest atom under the layer alone. Atoms count as bonded within 1.22 times the sum of their covalent radii plus 0.1 Å, and hollows of different stacking aren't told apart. Wavenumbers are with the slab held still, so by the reduced mass the stretch of a bond to one of its atoms is too low, by up to about half where that atom is much the lighter. The layer is held still too, so the stretch of a heavy atom's bond to one of its light atoms can be several times too low. The layer serves as the surface. Its atoms stay near their places in the lowest arrangement found in which all touch the slab, and none of the slab's moves by over about 1.8 Å. Each energy is taken against that layer alone. Whatever the equation names is added to the whole layer. Whether such a layer would form, or last at a process's temperature, isn't tested here.", "the_layer_alone_in_rev-vdW-DF2": {"copies_by_their_bonds": {"Al to 4 Al": 4, "Al to 4 Al and 1 Ru": 4}, "contacts_of_bonding_length_between_copies": {"Al–Al": 12}}, "known_errors": ["Against 9 binding energies of H, O and small molecules on Ru, Rh and Ir, derived from measurements, the mean absolute error was 0.33 eV (29% of the mean size) in rev-vdW-DF2, 0.49 (43%) in r²SCAN+rVV10, 0.33 (29%) in optB88-vdW and 0.29 (25%) in RPBE. In rev-vdW-DF2, all of them were too strong. RPBE's error is mostly that of NH₃ and two alkanes, which it binds too weakly or not at all. In rev-vdW-DF2, 7 differences between them of over 0.2 eV (0.61 on average) were 25% off, and 100% had the right sign. So rev-vdW-DF2 missed our pass mark (0.2 eV and 25%, with differences under 50% off and 85% right in sign). Trends between faces are barely tested. No measured case had a halogen, a precursor or a large ligand, or was on Mo or a compound.", "That check is of clean faces. Among spectators only two values were checked, water's binding among O on Ru and CO's barrier to burning among O on Rh (with 0.44 of a layer, against the measured 0.5), and the mean absolute error was 0.18 eV (20% of the mean size) in rev-vdW-DF2, 0.33 (37%) in r²SCAN+rVV10, 0.18 (21%) in optB88-vdW and 0.27 (30%) in RPBE. These are too few for a pass.", "A lower arrangement may exist. A fragment that is no step's reactant has seldom had such a start.", "Of 161 random states and tops on covered faces, a search twice as long from another seed found one lower by over 0.1 eV for 29 (18%), by 1.12 eV at most, and only a higher one for 25. It found one for 1 of the 2 that had none.", "In 14 random cases with no spin in the narrower cells, VASP's r²SCAN+rVV10 gave the saddles' heights over their two ends within 0.008 eV of this program's on average (1.0% of their mean size), and 0.04 eV at worst."], "search": "The learned potential PET-MAD relaxed 32 starts. Another learned potential relaxed the lowest again, with more starts. DFT relaxed 2 of the proposed structures.", "reaction": "Ru(solid) → Ru*", "its_energy_eV": {"covered": {"rev-vdW-DF2": 0.21, "r²SCAN+rVV10": 0.15, "optB88-vdW": 0.08, "RPBE": -0.05, "range": "0.26 eV, 212% of their mean size (0.13 eV without RPBE)", "signs": "differ, but only by RPBE's"}, "clean": {"rev-vdW-DF2": 1.54, "r²SCAN+rVV10": 1.83, "optB88-vdW": 1.37, "RPBE": 1.11}}, "rise_from_the_clean_face_eV": {"rev-vdW-DF2": -1.32, "r²SCAN+rVV10": -1.67, "optB88-vdW": -1.29, "RPBE": -1.16, "range": "0.51 eV, 38% of their mean size (0.38 eV without RPBE)", "signs": "agree"}, "in_rev-vdW-DF2": {"bonded": "Ru to 5 Al", "bonded_on_the_clean_face": "Ru to 4 Al and 1 Ru", "bonds_to_the_slab_Å": {"Ru1–Al(l)": [2.38, 2.38, 2.43, 2.43], "Ru1–Al(s)": [2.58]}, "bader_charge_e": -2.85, "work_function_eV": {"the_layer_alone": 4.17, "with_it": 4.22}, "wavenumbers_cm-1": "157 165 177", "structure_Å": "Ru1 0.00 0.00 2.72; Al(s) 0.05 -0.03 0.14; Al(l) 2.24 0.27 1.84; Al(l) 0.62 -2.17 1.84; Al(l) -2.06 -0.76 1.79; Al(l) -0.10 2.20 1.79"}, "run_times": ["a search for a fragment's layers with the learned potential PET-MAD (108 atoms): 731 s on 16 vCPUs (AMD EPYC).", "anneals by molecular dynamics, and relaxations with a learned potential, and not DFT (92 atoms): 118 s on one shared H100.", "relaxations with a learned potential, and not DFT, 2 runs (92 to 93 atoms): 1 to 7 s each on one shared H100.", "rev-vdW-DF2 relaxation of a slab in our DFT code, 7 runs (92 to 93 atoms): 33 to 117 s each on 16 vCPUs (AMD EPYC, Intel Xeon).", "rev-vdW-DF2 single point on a slab in our DFT code, with a search for lower electronic states, 4 runs (92 to 93 atoms): 49 to 771 s each on 16 vCPUs (AMD EPYC, Intel Xeon).", "a search for a fragment's poses with the learned potential PET-MAD (93 atoms): 157 s on 16 vCPUs (Intel Xeon).", "r²SCAN+rVV10 single point on a slab in our DFT code, with a search for lower electronic states, 2 runs (92 to 93 atoms): 125 to 201 s each on 16 vCPUs (AMD EPYC).", "optB88-vdW single point on a slab in our DFT code, with a search for lower electronic states, 2 runs (92 to 93 atoms): 44 to 81 s each on 16 vCPUs (AMD EPYC, Intel Xeon).", "RPBE single point on a slab in our DFT code, with a search for lower electronic states, 2 runs (92 to 93 atoms): 28 to 113 s each on 16 vCPUs (AMD EPYC, Intel Xeon).", "rev-vdW-DF2 force constants of an adsorbate by finite differences in our DFT code (93 atoms): 79 s on 16 vCPUs (AMD EPYC)."]}